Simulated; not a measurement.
{"title": "Selective deposition: a molecule's loss from a full layer of SiMe₂(nBu)(NMe₂) [butyl(dimethylamino)dimethylsilane] on bare W(110), by H₂ [hydrogen]", "notation": "A star marks what is bound to the surface. Where an atom or a bond is called the face's, it may be the layer's.", "scope": "Only a few sorts of loss were searched, and “the by-product” is whatever leaves the layer. The co-reactant has to react within the layer. Any that splits elsewhere on the metal and diffuses in is left out. No other isomer of what leaves was searched.", "series": [{"series": "Selective deposition: a molecule's loss from a layer of SiMe₂(nBu)(NMe₂) [butyl(dimethylamino)dimethylsilane] on each surface, by H₂ [hydrogen]", "what_changes": "the surface"}, {"series": "Selective deposition: a molecule's loss from a layer of each inhibitor on bare W(110), by H₂ [hydrogen]", "what_changes": "the inhibitor"}, {"series": "Selective deposition: a molecule's loss from a layer of SiMe₂(nBu)(NMe₂) [butyl(dimethylamino)dimethylsilane] on bare W(110), by each co-reactant", "what_changes": "the co-reactant"}], "method": {"slab": "The slab was cut from the bulk crystal, with 4 atomic layers. The lowest 2 are held at the bulk's places. Its pattern was then repeated in a wider cell. It carries a layer of SiC₈H₂₀N from SiMe₂(nBu)(NMe₂), held by C–W and N–W bonds (SiMe₂(nBu)(NMe₂) → SiC₈H₂₀N* + ½ H₂), with 3 in the cell, or 2.0 per nm². Learned potentials proposed that packing, and it's full by our own criterion. For each sort of loss up to three molecules were tried, from the half that the potential finds better held (or the nearest pairs, for a disulfide), and the easiest is given. A weaker one may go sooner, and the last ones later. For this record DFT relaxed all but the 42 held atoms of the slab's 174 (W₈₄Si₃C₂₄H₆₀N₃), in a periodic cell of 12.94 by 12.94 Å at 118° (1.48 nm²) that is 30 Å high.", "dft": "Plane-wave PAW DFT, with a cutoff of 510 eV (around which the plane waves fade out), a 2×2 mesh of k-points shifted from Γ by 0.5 and 0.5 of a step, Gaussian smearing of 0.2 eV and a dipole correction. Each gas is one molecule in a box, at the same cutoff. Structures were converged on r²SCAN+rVV10's own forces, to 0.03 eV/Å unless a doubt says otherwise, by our optimiser, in which a learned potential only chooses the next point. Each energy is then a single point with a search for lower electronic states, magnetic ones included. The values in optB88-vdW, rev-vdW-DF2 and RPBE are such single points on r²SCAN+rVV10's structures, and not those methods' own minima or saddles. RPBE has no dispersion term, so can put a state that dispersion binds, as it does a large adsorbed molecule, far too high.", "search_for_poses": "The bound state is the lowest unreacted one that the searches for reactions met, so only places near the reacting sites were tried.", "search_for_reactions": "The sorts of reaction were chosen by rule, from the molecule's groups and the face's sites. Each was searched with the potential PET-MAD (PET-MAD-S 1.6, learned from r²SCAN without spin), with D3(BJ) added, from many docked starts at a few sites of each kind, by climbing from half-made bonds and by driving them. DFT followed the likeliest paths of the likeliest sorts, going by their tops and by how firmly their products are held. A product is its own path's unless its outcome says otherwise, and a lower one may lie at another site. A saddle has a negative curvature in DFT, and was followed down on both sides. No barrier was searched for between the gas, the bound state and a path's own start. A lower path, or another reaction altogether, may exist.", "warnings": "The optimiser's points go through the program's interface for dynamics, which can warn of a trajectory's energy whenever the search jumps to an unrelated structure. A real change of electronic state at a given structure shows against its single point, and is then listed as a doubt.", "states": "All of these are r²SCAN+rVV10's, unless a key names another method. An atom's number is its place in the cell, and a bonded neighbour is any atom within about 1.3 times the sum of the covalent radii, which at a saddle can be a mere contact. Energies count from the surface before the step, with any arriving gas far away. An imaginary wavenumber is from DFT's curvature along a direction that the optimiser's model gave, so its size is a lower limit. Where a molecule has no bound empty level, its LUMO is a state of its box. The dipole is the whole cell's, and is positive where its positive end is on top. Lists of vibrations hold the other atoms still, and so can give a smaller imaginary one. Positions are those of the molecule and the atoms that hold it, with the vacuum along +z."}, "known_errors": ["This method's transition states missed our check against measurements: r²SCAN+rVV10 put 18 of 19, mostly of small molecules on silicon and metals, lower against the gas than experiments do, and was off by 0.38 eV on average (76% of their mean size, or 3.7 decades in a rate at 250 °C), and rev-vdW-DF2 by 0.30 eV (59%). A second check judged r²SCAN+rVV10's mean errors by pass marks that we fixed beforehand. Its measurements are mostly of small molecules, and its desorptions mostly of weakly bound ones, near 200 K. The 55 free-energy barriers to desorption from metals were 22% off, mostly too high, which passes, but is no better than guessing one value for all (rev-vdW-DF2 was 30% off, mostly too low, and misses). Without Au and Ag r²SCAN+rVV10's error is 32%, which would miss. The 31 on bare oxides and graphite were 18% off, which passes (rev-vdW-DF2 was 29% off, and misses). The 20 prefactors of desorption were 1.5 decades off, mostly too high, which only just passes, but is no better than guessing one value for all. The 16 free-energy barriers to a first reaction on metals were 26% off, mostly too low, which misses (rev-vdW-DF2 was 26% off, mostly too low, and misses). The 14 free-energy barriers to a layer's decomposition on metals were 51% off, mostly too high, which misses, and is no better than guessing one value for all (rev-vdW-DF2 was 50% off, and misses). The worst was four times too high, in a perfect layer that left its fragments no free site, and 3 more layers gave no value. The 10 chances that a precursor reacts at a collision were 4.2 decades off, too high in 8, which misses, and is no better than guessing one value for all (rev-vdW-DF2 was 4.0 decades off, too high in 8, and misses). About half of those references are our estimates from the dose that saturates a face, whereas the calculation is for its best site. The 12 chances that H₂ or CH₄ reacts at a collision with a metal were 1.6 decades off, too high in 12, which passes (rev-vdW-DF2 was 1.0 decades off, too high in 10, and passes). The 43 full layers' densities were 27% off, which misses. On metals the outcome was right for 42 of 43 molecules that react on heating, and 18 of 27 that leave whole, which misses. Another 5 of its slowest cases hadn't ended. No rate was checked for a precursor of Mo, Ru or Hf, on a native oxide, or for any precursor on a layer.", "Outside the rates, energies are electronic ones, extrapolated to no smearing, with no zero-point, thermal or entropy terms and no spin–orbit coupling. They hold for this slab and coverage, and the slab's size wasn't varied for this case.", "The layer is one small, perfect patch, and its neighbours' rearranging adds noise to every energy. A molecule beside a gap, a step or an earlier loss may go much sooner. One that has made further bonds to the face or to its neighbours, which this layer leaves out, may go much later.", "These are calculated steps on ideal slabs, and no forecast of whether or where a film grows, even where the methods agree. A rule that we built on such steps called 22 of 50 published cases of selective deposition rightly (44%), where always saying “no selectivity” gets 25."], "doubts": ["Some of these results are doubtful; see the notes after them."], "binding": {"value": {"quantity": "adsorption energy, which is negative where it binds. With its sign turned it's the barrier to desorption, if none lies in the way of adsorption"}, "held_by": "no bond or hydrogen bond, going by distances", "shortest_distances_Å": {"its H to the face's H": 2.68}, "states": {"the surface alone": {"bonded_neighbours_Å": {"H100": "C94 1.09", "H127": "C123 1.09"}, "bader_charges_e": {"H100": -0.03, "H127": -0.02}, "work_function_eV": 2.85, "dipole_e_Å": 1.8}, "the free molecule": {"bonded_neighbours_Å": {"H175": "H176 0.74", "H176": "H175 0.74"}, "bader_charges_e": {"H175": 0.0, "H176": 0.0}, "homo_lumo_gap_eV": {"r²SCAN+rVV10": 10.91}}, "the bound molecule": {"bonded_neighbours_Å": {"H100": "C94 1.09", "H127": "C123 1.09", "H175": "H176 0.74", "H176": "H175 0.74"}, "bader_charges_e": {"H100": -0.02, "H127": -0.02, "H175": 0.0, "H176": 0.0, "sum over the atoms from the gas": 0.0}, "work_function_eV": 2.83, "dipole_e_Å": 1.81}}, "vibrations": {"method": "r²SCAN+rVV10, harmonic, with imaginary wavenumbers written as negative", "moving_atoms": "H2", "zero_point_energy_less_the_reactants_eV": 0.01, "wavenumbers_per_cm": [4416, 114, 92, 46, -67, -79]}, "positions_Å": "C94 11.65 -1.90 18.28; H100 11.55 -0.91 18.73; C123 15.84 1.67 18.22; H127 15.06 1.29 18.88; H175 13.55 0.09 20.74; H176 12.85 0.21 20.96"}, "reactions": [{"sort": "the group's replacement by the co-reactant", "equation": "C₈H₂₀NSi* + H₂ → SiMe₂(nBu)(NMe₂) + H*", "reacting_bonds": {"where_the_path's_search_began": "at a W atom bonded to one C and ten W, for the first molecule that was tried", "bonds_to_form": ["H176–C120"], "bonds_to_break": ["H175–H176"], "pairs_that_the_search_drew_together": ["H175–W78"], "bonds_free_to_break_or_stay": ["C120–W78", "C120–W79", "C120–W83", "N137–W66"]}, "outcome": "One saddle was found on the path. DFT relaxed another start at this site to a minimum with the by-product still adsorbed, and that gives the products on the surface. This path wasn't joined to it.", "doubts": ["Some of these results are doubtful; see the notes after them."], "values": [{"quantity": "barrier, from the bound molecule to the highest saddle"}, {"quantity": "energy of the highest saddle, from the reactants apart", "eV": {"optB88-vdW": 0.05, "rev-vdW-DF2": 0.03, "RPBE": 0.11}}, {"quantity": "largest rise to a saddle on the path itself", "definition": "The energy of the saddle less that of the path's start.", "eV": {"r²SCAN+rVV10": 1.06, "optB88-vdW": 1.01, "rev-vdW-DF2": 0.97, "RPBE": 0.98}, "agreement": "The slab's 3 methods with dispersion span 0.09 eV, or 8% of r²SCAN+rVV10's value."}, {"quantity": "reaction energy with all the products on the surface, from the reactants apart", "eV": {"rev-vdW-DF2": -0.41, "RPBE": -0.21}}, {"quantity": "reaction energy with the by-product in the gas, from the reactants apart", "eV": {"optB88-vdW": 0.57, "rev-vdW-DF2": 0.37, "RPBE": -2.27}}, {"quantity": "desorption energy of the by-product, which includes the surface's relaxation afterwards, with no barrier searched for"}], "states": [{"state": "the path's start", "is": "a minimum", "energy_eV": -1.12, "lengths_Å": {"H176–C120": 2.36, "H175–H176": 2.82, "H175–W78": 2.05, "C120–W78": 3.57, "C120–W79": 3.64, "C120–W83": 2.23, "N137–W66": 2.42}, "bonded_neighbours_Å": {"W66": "N137 2.42, 10 W at 2.72 to 3.25", "W78": "H175 2.05, 10 W at 2.65 to 3.22", "W79": "H176 1.87, H175 2.07, 10 W at 2.64 to 3.22", "W83": "C120 2.23, 10 W at 2.70 to 3.27", "C120": "H121 1.10, H122 1.10, Si115 1.82, W83 2.23", "N137": "C136 1.47, C138 1.48, Si115 1.83, W66 2.42", "H175": "W74 1.90, W78 2.05, W79 2.07", "H176": "W79 1.87, W80 1.91"}, "bader_charges_e": {"W66": 0.21, "W78": 0.09, "W79": 0.25, "W83": 0.42, "C120": -1.19, "N137": -1.43, "H175": -0.5, "H176": -0.47, "sum over the atoms from the gas": -0.97}, "work_function_eV": 2.99, "dipole_e_Å": 1.68, "other_bonds_since_the_reactants": "W74–H175, W79–H175, W79–H176 and W80–H176 formed, and W78–H121 parted"}, {"state": "the saddle", "is": "a saddle", "lengths_Å": {"H176–C120": 1.35, "H175–W78": 2.03, "C120–W78": 3.64, "C120–W79": 3.49, "C120–W83": 2.47, "N137–W66": 2.41}, "angles_deg": {"H175–H176–C120": 96, "W78–C120–H176": 68, "W79–C120–H176": 20, "W83–C120–H176": 48}, "imaginary_wavenumber_per_cm": 862, "bonded_neighbours_Å": {"W66": "N137 2.41, 10 W at 2.71 to 3.26", "W78": "H175 2.03, 10 W at 2.65 to 3.21", "W79": "H175 2.11, 10 W at 2.64 to 3.21", "W83": "H176 1.86, C120 2.47, 10 W at 2.72 to 3.21", "C120": "H121 1.10, H122 1.10, H176 1.35, Si115 1.85, W83 2.47", "N137": "C136 1.48, C138 1.48, Si115 1.82, W66 2.41", "H175": "W74 1.89, W78 2.03, W79 2.11", "H176": "C120 1.35, W83 1.86"}, "bader_charges_e": {"W66": 0.19, "W78": 0.08, "W79": 0.11, "W83": 0.2, "C120": -1.0, "N137": -1.45, "H175": -0.51, "H176": -0.09}, "work_function_eV": 2.87, "dipole_e_Å": 1.79, "other_bonds_since_the_reactants": "W74–H175 formed, and W78–H121 parted"}, {"state": "the path's end", "is": "a minimum", "energy_eV": -0.41, "lengths_Å": {"H176–C120": 1.11, "H175–H176": 3.87, "H175–W78": 2.04, "C120–W78": 4.21, "C120–W79": 4.23, "C120–W83": 3.12, "N137–W66": 2.58}, "bonded_neighbours_Å": {"W66": "N137 2.58, 10 W at 2.72 to 3.26", "W78": "H175 2.04, 10 W at 2.66 to 3.21", "W79": "H175 2.07, 10 W at 2.66 to 3.17", "W83": "10 W at 2.68 to 3.17", "C120": "H121 1.09, H122 1.10, H176 1.11, Si115 1.85", "N137": "C136 1.47, C138 1.48, Si115 1.82, W66 2.58", "H175": "W74 1.91, W78 2.04, W79 2.07", "H176": "C120 1.11"}, "bader_charges_e": {"W66": 0.14, "W79": 0.06, "C120": -0.81, "N137": -1.44, "H175": -0.51}, "work_function_eV": 2.84, "dipole_e_Å": 1.81, "other_bonds_since_the_reactants": "W74–H175 and W79–H175 formed, and W78–H121 parted"}, {"state": "the surface after the step", "is": "a minimum", "lengths_Å": {"H175–W78": 2.03}, "bonded_neighbours_Å": {"W66": "10 W at 2.67 to 3.17", "W78": "H175 2.03, 10 W at 2.70 to 3.17", "W79": "H175 2.05, 10 W at 2.68 to 3.17", "W83": "10 W at 2.66 to 3.18", "H175": "W74 1.91, W78 2.03, W79 2.05"}, "bader_charges_e": {"W66": -0.08, "W79": 0.08, "W83": -0.05, "H175": -0.51}, "work_function_eV": 3.24, "dipole_e_Å": 1.47, "other_bonds_since_the_reactants": "W74–H175 and W79–H175 formed"}, {"state": "the leaving gas", "is": "a molecule of SiC₈H₂₁N", "lengths_Å": {"H176–C120": 1.09}, "bonded_neighbours_Å": {"C120": "H121 1.09, H122 1.09, H176 1.09, Si115 1.87", "N137": "C138 1.44, C136 1.45, Si115 1.73", "H176": "C120 1.09"}, "bader_charges_e": {"C120": -0.73, "N137": -1.53, "H176": 0.0}, "homo_lumo_gap_eV": {"r²SCAN+rVV10": 4.64}}, {"state": "the products together on the surface", "bonded_neighbours_Å": {"W66": "N137 2.57, 10 W at 2.73 to 3.25", "W78": "10 W at 2.67 to 3.21", "W79": "H175 1.90, 10 W at 2.66 to 3.18", "W83": "H175 2.08, 10 W at 2.68 to 3.19", "C120": "H176 1.09, H122 1.10, H121 1.10, Si115 1.87", "N137": "C138 1.48, C136 1.48, Si115 1.82, W66 2.57", "H175": "W79 1.90, W80 2.02, W83 2.08", "H176": "C120 1.09"}, "bader_charges_e": {"W66": 0.15, "W78": -0.04, "W79": 0.11, "C120": -0.79, "N137": -1.43, "H175": -0.51, "H176": 0.03}, "work_function_eV": 2.84, "dipole_e_Å": 1.81}], "vibrations_at_its_top": {"method": "r²SCAN+rVV10, harmonic, with imaginary wavenumbers written as negative", "moving_atoms": "C8H22NSiW", "zero_point_energy_less_the_reactants_eV": 0.11, "wavenumbers_per_cm": [3127, 3100, 3089, 3088, 3082, 3053, 3051, 3040, 3032, 3030, 3020, 3013, 3012, 2995, 2994, 2989, 2964, 2963, 2915, 2885, 1685, 1497, 1494, 1487, 1485, 1477, 1475, 1463, 1454, 1445, 1437, 1424, 1406, 1404, 1394, 1378, 1367, 1359, 1347, 1298, 1284, 1266, 1239, 1216, 1188, 1172, 1138, 1119, 1105, 1092, 1073, 1045, 1036, 1030, 970, 911, 892, 868, 857, 822, 790, 779, 741, 724, 690, 682, 635, 604, 592, 519, 473, 436, 421, 413, 403, 362, 352, 320, 302, 293, 265, 255, 235, 217, 206, 186, 164, 154, 141, 137, 132, 121, 98, 88, 79, 71, 67, -8, -868]}, "positions_Å": {"the saddle": "W66 -0.62 8.21 12.79; W74 -5.59 6.01 12.63; W78 -3.09 7.10 12.60; W79 -5.82 8.79 12.62; W83 -3.28 9.87 12.75; Si115 -1.91 9.38 15.90; C116 -2.26 8.78 17.66; H117 -1.36 8.53 18.24; H118 -2.78 9.56 18.22; H119 -2.92 7.91 17.67; C120 -3.60 9.61 15.18; H121 -4.20 8.78 15.59; H122 -3.95 10.52 15.71; C123 -0.35 11.71 19.15; C124 -0.79 12.65 18.04; C125 -1.69 11.98 17.01; C126 -0.94 10.96 16.13; H127 0.18 10.84 18.75; H128 -1.21 11.33 19.71; H129 0.32 12.20 19.86; H130 0.09 13.06 17.54; H131 -1.32 13.50 18.49; H132 -2.16 12.72 16.36; H133 -2.52 11.51 17.55; H134 -0.63 11.45 15.19; H135 0.00 10.68 16.62; C136 0.46 8.18 15.81; N137 -0.87 8.07 15.18; C138 -1.39 6.75 15.61; H139 0.38 8.25 16.91; H140 0.99 9.06 15.43; H141 1.03 7.29 15.55; H142 -0.82 5.96 15.12; H143 -2.44 6.63 15.31; H144 -1.30 6.63 16.70; H175 -4.77 7.32 13.72; H176 -4.48 9.76 14.16", "the surface after the step": "W66 -0.59 8.20 12.64; W74 -5.60 5.99 12.63; W78 -3.08 7.12 12.66; W79 -5.78 8.77 12.64; W83 -3.26 9.85 12.63; H175 -4.80 7.33 13.72"}, "notes_on_the_results": {"doubts": ["At the path's start H175–H176 parted already. No saddle was located for that, and one may lie higher."]}}], "notes_on_the_results": {"doubts": ["The layer is crowded, in that its weakest molecule gains 1.0 eV less than a lone one in r²SCAN+rVV10. Any one molecule's loss can relieve that, so a fast loss may only thin the layer."]}, "run_times": ["r²SCAN+rVV10 relaxation, with the learned potential PET-MAD choosing the steps, 11 runs (145 to 176 atoms): 209 to 1,897 s each on 16 vCPUs (AMD EPYC, Intel Xeon).", "r²SCAN+rVV10 single point, with a search for lower electronic states, 17 runs (145 to 176 atoms): 1,106 to 5,096 s each on 16 vCPUs (AMD EPYC, Intel Xeon).", "r²SCAN+rVV10 relaxation of a molecule in the DFT code, with the learned potential PET-MAD choosing the steps, 3 runs (2 to 31 atoms): 15 to 113 s each on 8 vCPUs (AMD EPYC, Intel Xeon).", "r²SCAN+rVV10 single point of a molecule in the DFT code, with a search for lower electronic states, 3 runs (2 to 31 atoms): 15 to 104 s each on 8 vCPUs (AMD EPYC, Intel Xeon).", "search for the step's paths with the learned potential PET-MAD and D3(BJ) (176 atoms): 5,149 s on 32 vCPUs (Intel Xeon).", "r²SCAN+rVV10 search for saddles and their ends in the DFT code, with the learned potential PET-MAD choosing the steps, 6 runs (176 atoms): 1,821 to 24,053 s each on 16 vCPUs (AMD EPYC, Intel Xeon).", "anneals by molecular dynamics, and relaxations with a learned potential, and not DFT, 2 runs (145 atoms): 24 to 62 s each on one shared H100.", "rev-vdW-DF2 single point of a molecule in the DFT code, with a search for lower electronic states, 3 runs (2 to 31 atoms): 9 to 130 s each on 8 vCPUs (AMD EPYC, Intel Xeon).", "optB88-vdW single point of a molecule in the DFT code, with a search for lower electronic states, 3 runs (2 to 31 atoms): 10 to 121 s each on 8 vCPUs (AMD EPYC, Intel Xeon).", "RPBE single point of a molecule in the DFT code, with a search for lower electronic states, 3 runs (2 to 31 atoms): 5 to 71 s each on 8 vCPUs (AMD EPYC, Intel Xeon).", "rev-vdW-DF2 single point, with a search for lower electronic states, 3 runs (174 to 176 atoms): 528 to 754 s each on 16 vCPUs (AMD EPYC, Intel Xeon).", "optB88-vdW single point, with a search for lower electronic states, 3 runs (174 to 176 atoms): 523 to 750 s each on 16 vCPUs (AMD EPYC).", "RPBE single point, with a search for lower electronic states, 3 runs (174 to 176 atoms): 449 to 551 s each on 16 vCPUs (AMD EPYC).", "rev-vdW-DF2 single points on 4 structures in the DFT code, with a search for lower electronic states, 2 runs (176 atoms): 3,196 to 5,980 s each on 16 vCPUs (Intel Xeon).", "optB88-vdW single points on 4 structures in the DFT code, with a search for lower electronic states, 2 runs (176 atoms): 5,795 to 5,907 s each on 16 vCPUs (Intel Xeon).", "RPBE single points on 4 structures in the DFT code, with a search for lower electronic states, 2 runs (176 atoms): 3,871 to 5,094 s each on 16 vCPUs (Intel Xeon).", "r²SCAN+rVV10 force constants by finite differences in the DFT code, 17 runs (145 to 176 atoms): 268 to 9,763 s each on 16 vCPUs (AMD EPYC, Intel Xeon).", "r²SCAN+rVV10 force constants by finite differences in the DFT code, 2 runs (2 to 31 atoms): 29 to 3,321 s each on 8 vCPUs (AMD EPYC, Intel Xeon)."]}